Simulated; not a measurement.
{"formula": "RbCuUSe3", "space_group": "Cmcm", "property": "relaxed structure and formation energy", "method": {"name": "r²SCAN+rVV10", "program": "dft", "known_error": "On compounds of Pa to Cm in our tests, with or without rVV10, it missed over 50 measured formation enthalpies by 0.07 to 0.08 eV per atom and 147 volumes by 2.2% on average. Its competing phases and elements may have used any of our builds. Put on one zero, their energies agreed within 0.13 meV per atom in nine of ten, but about one magnetic run in fifty ended in another state."}, "notes": ["A learned potential took the relaxation's first steps, and DFT finished it. No distortion of lower symmetry was looked for, except any that an order of spins or orbitals brings, so the crystal may be unstable against one.", "The values with spin–orbit coupling rest on a further run, with no atom moved and the spins started along c. All the others leave it out. With Pa to Cm we haven't tested the coupling's effect on the formation energy against measurement, and it can differ much between functionals and between programs.", "The hull is built from a list of measured and predicted phases of these elements, in the same method. Most of those were relaxed by a learned potential and then loosely by DFT, which in a few left the potential's cell as it was.", "In our tests the cohesive energies of 22 transition metals missed by 0.4 eV per atom on average, and a compound carries its elements' errors in proportion.", "In our tests the cohesive energies of Th to Cm missed by up to 1 eV per atom.", "A label such as Se1 counts that element's sites, in the structure's order.", "The formation energy is relative to bcc Rb, fcc Cu, α-U and trigonal Se.", "Our list of phases has no other structure of this formula, so none was compared.", "A partly filled 5f shell has several states in r²SCAN, and a calculation can end in one that is up to 0.1 eV per atom above the lowest, with another gap and another ranking of the magnetic orders.", "The moments on uranium are the spins alone, without the orbital moment, which opposes the spin and is usually as large or larger. The real moments on uranium, and their order, may be quite different, or they may vanish.", "Uranium has no stable isotope, so this crystal is radioactive.", "With spin–orbit coupling a gap in r²SCAN+rVV10 is usually too narrow, so it needn't be nearer the real one than the gap without.", "r²SCAN+rVV10 can choose the wrong magnetic order, or give one to a crystal that really has none."], "caution": "Some of these results are doubtful; see the notes after them.", "structure": {"cell": {"a": 4.103, "b": 14.897, "c": 10.718}, "sites": [["Rb", "4c", 0, 0.2572, 0.25], ["Cu", "4c", 0, 0.5353, 0.25], ["U", "4a", 0, 0, 0], ["Se", "4c", 0, 0.9402, 0.25], ["Se", "8f", 0, 0.3745, 0.5621]], "relaxed_in": "r²SCAN+rVV10", "before_relaxation": {"source": "a calculated one from the Open Quantum Materials Database", "space_group": "Cmcm", "cell": {"a": 4.1, "b": 15.201, "c": 10.674}, "sites": [["Rb", "4c", 0, 0.2571, 0.25], ["Cu", "4c", 0, 0.5347, 0.25], ["U", "4a", 0, 0, 0], ["Se", "4c", 0, 0.9394, 0.25], ["Se", "8f", 0, 0.3768, 0.5588]]}}, "values": {"formation_energy_eV_per_atom": -1.324, "energy_above_hull_meV_per_atom": 0, "cohesive_energy_eV_per_atom": 4.5, "band_gap_eV": 0.42, "gap_is_direct": false, "least_direct_gap_eV": 0.62, "density_g_per_cm3": 6.33, "volume_Å3_per_atom": 27.3, "magnetic_order": "ferromagnetic", "kind_of_order_is_decided_in_this_method": false, "net_moment_μB_per_formula_unit": 2.0, "formation_energy_with_spin_orbit_eV_per_atom": -1.323, "band_gap_with_spin_orbit_eV": 0.31, "dimensions_of_bonding": 3, "is_polar": false, "nearest_neighbours_Å": {"Cu–Se": 2.42, "U–Se": 2.82, "Rb–Se": 3.41}, "neighbours": {"Rb": "8 Se (2 at 3.41, 4 at 3.48 and 2 at 3.77 Å)", "Cu": "4 Se (2 at 2.42 and 2 at 2.49 Å) [CuSe₄ tetrahedron]", "U": "6 Se (2 at 2.82 and 4 at 2.85 Å) [USe₆ octahedron]", "Se1": "2 Cu at 2.49 Å (111° apart), 2 U at 2.82 Å and 2 Rb at 3.41 Å", "Se2": "1 Cu at 2.42 Å, 2 U at 2.85 Å and 3 Rb (2 at 3.48 and 1 at 3.77 Å)"}, "shortest_distances_of_other_pairs_Å": {"Cu–U": 3.42, "Rb–Cu": 3.89}, "lowest_mixture_of_other_formulas": [{"formula": "Rb2Cu2USe4", "space_group": "C2/m", "share_of_atoms": 0.562, "formation_energy_eV_per_atom": -1.172, "structure_is_from": "Alexandria"}, {"formula": "Cu2U3Se7", "space_group": "P6_3", "share_of_atoms": 0.25, "formation_energy_eV_per_atom": -1.233, "structure_is_from": "the Materials Project"}, {"formula": "Rb2U2Se5", "space_group": "Cmce", "share_of_atoms": 0.188, "formation_energy_eV_per_atom": -1.573, "structure_is_from": "Alexandria"}], "energy_above_that_mixture_meV_per_atom": -62}, "notes_on_the_results": {"notes": ["Another state ties with parallel spins, which are shown by convention.", "Through its 4 Se, Cu shares edges with 4 U, and corners with 2 Cu (Cu–Se–Cu 111°). Through its 6 Se, U shares edges with 4 Cu and 2 U, and corners with 2 U (U–Se–U 143°). That count leaves out Rb.", "The relaxed crystal is itself among the listed phases, one from Alexandria.", "The magnetic order is undecided, since the lowest states are too close to rank with confidence.", "The band gap is indirect, from Γ to a point near k = (0.41, 0, 0). Both edges of the gap belong to the majority spin. The least direct gap within one spin lies at a point near k = (0.33, 1, 0). r²SCAN puts the filled 5f levels of uranium too high and the empty ones too low, so the real gap may be much wider than r²SCAN's. Here k is in the reciprocal axes of the conventional cell.", "Spin–orbit coupling changes the gap by at most a third, and on average narrows the direct gaps by under a third of the least one, so the bands are taken not to be inverted by it.", "A run with spin–orbit coupling can settle in several states, so it was started both afresh and from the saved density of a run without the coupling. The start from the density gives the values with the coupling, since it ended 15 meV per uranium atom below the fresh start, which had no gap, or one under 0.05 eV. The run without the coupling on the same k-mesh was started from the saved density too, since a fresh one doesn't reliably find the ground state. These starts can't rule out a still lower state. Each run that read the density was on the DFT code, and its time includes a repeat of the run that saved it."]}, "run_times": {"relaxation_and_ground_state": ["The learned potential PET-OMat, first guess at the structure, which DFT may not use (12 atoms): 10 s on 4 vCPUs (AMD EPYC).", "r²SCAN+rVV10 single point, 4 runs (12 atoms, 48 k-points): from 10 s (light settings) to 29 s (spin-polarised, light settings) on 4 vCPUs, summing to 88 s.", "r²SCAN+rVV10 single point, 11 runs (spin-polarised): from 9 s (12 atoms, 48 k-points, light settings) to 52 s (24 atoms, 60 k-points) on 16 vCPUs, summing to 4.2 min.", "r²SCAN+rVV10 relaxation (12 atoms, 81 k-points, spin-polarised, 7 steps): 5.6 min on 16 vCPUs (Intel Xeon).", "r²SCAN+rVV10 single point with band energies, 4 runs (12 atoms, spin-polarised): from 12 s (48 k-points, bands at 19 k-points) to 25 s (120 k-points, bands at 100 k-points) on 16 vCPUs (AMD EPYC), summing to 67 s.", "r²SCAN+rVV10+SOC single point with band energies (12 atoms, 48 k-points, bands at 19 k-points): 3.6 min on 16 vCPUs (AMD EPYC).", "r²SCAN+rVV10+SOC single point with band energies, 2 runs (12 atoms, 48 k-points): 27 min (bands at 19 k-points) and 95 min (with a search for the band edges over many further k-points) on 4 vCPUs (Intel Xeon).", "r²SCAN+rVV10 single point with band energies (12 atoms, 144 k-points, bands at 19 k-points, spin-polarised): 5.6 min on 16 vCPUs (Intel Xeon).", "r²SCAN+rVV10 single point with band energies (12 atoms, 48 k-points, bands at 19 k-points, spin-polarised): 12 min on 4 vCPUs (Intel Xeon).", "Together these used 14 vCPU-hours."]}}